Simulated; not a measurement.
{"formula": "LaIn(AsO4)2", "space_group": "I-4", "property": "orbital make-up of the electronic states", "method": {"name": "r²SCAN, with Löwdin's projections of the states", "program": "our DFT code", "known_error": "In our tests on 61 crystals, our DFT code and VASP agreed within 0.05 eV on a centre and 1 point on a share nine times in ten, but another choice of orbitals often changes a share by 10 to 60% of itself, and typically moves a centre by 0.1 eV, or by 0.3 for an early metal's d and 0.7 for a metal's p."}, "notes": ["Our DFT code projects the states on free atoms' orbitals, made orthogonal by Löwdin's method, and our own script averages over energy, so counts and shares are approximate.", "A shell's centre is the mean energy of the middle 80% of its filled states, over all its element's atoms, and its marks are the means around their 10% and 90% points. Its count includes its share of the bonds, so a formally empty shell has one too.", "What a shell has below the lowest energy that is counted, as in the 2s bands of N, O and F, is left out, so its count can be short.", "Energies are from the valence-band top, and states are counted down to −12 eV, or −17 for In 5s and As 4s. A shell may have gaps between its marks, so its centre is a mean and needn't be a level. Weight in a distant band can pull a mark far out, and the centre too.", "The shares of the highest filled and the lowest empty state are means over any states that are degenerate with them. Those within 0.3 eV can differ, since a flatter band nearby can outweigh that state.", "The rest of the states lies in shells that aren't named, such as most elements' outer s, or in no orbital, as between the atoms. Most metals' empty p shells aren't projected on, so their neighbours' counts and shares take in part of that weight.", "The d shell of La is wide enough to take in part of the neighbours' states, so its weight in the filled states can be too high.", "The f shell of La is empty in the free atom, so its count is mixed in from other states, and its weight in the filled states depends much on the projection.", "These states are calculated without spin–orbit coupling, which would split In 5p.", "The remaining notes are on the crystal's structure and ground state.", "The gap in r²SCAN is typically 20 to 30% too narrow, by our tests."], "values": {"filled_shells": {"La 5d": {"electrons_per_atom": 1.1, "centre_eV": -3.0, "lower_mark_eV": -6.3, "upper_mark_eV": -1.0}, "La 4f": {"electrons_per_atom": 0.2, "centre_eV": -1.96, "lower_mark_eV": -5.1, "upper_mark_eV": -0.4}, "In 5s": {"electrons_per_atom": 0.6, "centre_eV": -5.24, "lower_mark_eV": -8.0, "upper_mark_eV": -2.6}, "In 5p": {"electrons_per_atom": 0.7, "centre_eV": -3.8, "lower_mark_eV": -6.7, "upper_mark_eV": -1.9}, "As 4s": {"electrons_per_atom": 0.6, "centre_eV": -8.25, "lower_mark_eV": -9.9, "upper_mark_eV": -7.5}, "As 4p": {"electrons_per_atom": 1.2, "centre_eV": -4.63, "lower_mark_eV": -5.6, "upper_mark_eV": -3.1}, "O 2p": {"electrons_per_atom": 4.9, "centre_eV": -2.23, "lower_mark_eV": -5.6, "upper_mark_eV": -0.4}}, "shares_within_0.3_eV_of_the_valence_band_top_percent": {"O 2p": 97, "La 5d": 1, "the rest": 2}, "shares_within_0.3_eV_of_the_conduction_band_bottom_percent": {"In 5s": 34, "O 2p": 19, "As 4s": 12, "the rest": 34}, "shares_of_the_highest_filled_state_percent": {"O 2p": 97, "the rest": 2}, "shares_of_the_lowest_empty_state_percent": {"In 5s": 34, "O 2p": 16, "As 4s": 12, "the rest": 37}}, "structure": {"cell": {"a": 5.015, "c": 11.577}, "sites": [["La", "2a", 0, 0, 0], ["In", "2c", 0, 0.5, 0.25], ["As", "2b", 0, 0, 0.5], ["As", "2d", 0, 0.5, 0.75], ["O", "8g", 0.1339, 0.2489, 0.4194], ["O", "8g", 0.1581, 0.7505, 0.8223]], "relaxed_in": "r²SCAN", "starting_structure": "a calculated one from the Alexandria database"}, "ground_state": {"method": "r²SCAN", "program": "our DFT code", "energy_above_hull_meV_per_atom": 67, "magnetic_order": "none"}, "run_times": {"this_property": ["Our DFT code, r²SCAN single point with density of states (12 atoms, 6×6×6 k-mesh, 12×12×12 k-mesh for the density of states): 30 s on 16 vCPUs (AMD EPYC)."]}}